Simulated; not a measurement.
{"formula": "Cs2(O2)(OH)", "space_group": "Fmmm", "property": "electric field gradients and quadrupole couplings", "method": {"name": "r²SCAN", "program": "dft", "known_error": "In our tests on 74 crystals, none a known magnet or with a U, 83 quadrupole couplings lay typically 10% from the measured ones, but small ones can be far off, and in four salts with nearly degenerate d orbitals Fe's Mössbauer splittings were mostly 1.6 to 3 times too large."}, "notes": ["The gradients are for atoms at rest. Vzz is the tensor's principal value of largest size. A coupling is the size of eQVzz/h, for the isotope's tabulated quadrupole moment Q (Stone, IAEA, INDC(NDS)-0833, 2021). A site's number counts its element's sites in the structure's order.", "The gradients are those of the magnetic state, whose order, uneven filling of the orbitals or slight distortion can give a site a gradient or an asymmetry that the structure's symmetry forbids. Where it makes a site's atoms differ, the largest is given. An NQR line leaves out the hyperfine field of that order, which would split it.", "Our tests had no ²H. Where water or a CH₃, NH₃ or NH₄ group turns, a measured coupling is an average, and can be far smaller.", "The remaining notes are on the crystal's structure and ground state.", "Where the moments lie on non-metals, the gap in r²SCAN can be far narrower than a hybrid functional's.", "r²SCAN can choose the wrong magnetic order, or give one to a crystal that really has none."], "caution": "Some of these results are doubtful; see the notes after them.", "values": {"sites": {"Cs1": {"Vzz_1e21_V_per_m2": 5.27, "asymmetry": 0.37, "isotope": "133Cs", "quadrupole_coupling_size_MHz": 0.437, "highest_NQR_line_MHz": 0.092}, "Cs2": {"Vzz_1e21_V_per_m2": -3.24, "asymmetry": 0.67, "isotope": "133Cs", "quadrupole_coupling_size_MHz": 0.269, "highest_NQR_line_MHz": 0.055}, "O1": {"Vzz_1e21_V_per_m2": 15.3, "asymmetry": 0.02, "Vzz_axis": "along c (towards a neighbouring H)", "isotope": "17O", "quadrupole_coupling_size_MHz": 9.46, "highest_NQR_line_MHz": 2.84}, "O2": {"Vzz_1e21_V_per_m2": -25.1, "asymmetry": 0.82, "Vzz_axis": "along a", "isotope": "17O", "quadrupole_coupling_size_MHz": 15.5, "highest_NQR_line_MHz": 4.23}, "H": {"Vzz_1e21_V_per_m2": 4.74, "asymmetry": 0.0, "isotope": "2H", "quadrupole_coupling_size_MHz": 0.327, "highest_NQR_line_MHz": 0.246}}}, "structure": {"cell": {"a": 8.181, "b": 9.555, "c": 12.617}, "sites": [["Cs", "8f", 0.25, 0.25, 0.25], ["Cs", "8g", 0.2168, 0, 0], ["O", "8i", 0, 0, 0.1969], ["O", "16m", 0, 0.2006, 0.447], ["H", "8i", 0, 0, 0.2733]], "relaxed_in": "r²SCAN", "starting_structure": "a calculated one from the Alexandria database"}, "ground_state": {"method": "r²SCAN", "program": "dft", "energy_above_hull_meV_per_atom": 33, "magnetic_order": "antiferromagnetic"}, "notes_on_the_results": {"notes": ["By Löwdin's projections, O1's p orbital along the axis of Vzz holds 1.42 electrons, and the two across it 1.80 each on average; O2's p orbital along the axis of Vzz holds 1.89 electrons, and the two across it 1.27 each on average. These counts move charge from anions to cations, so they compare only between sites with like neighbours, and to about 0.03 electron. In our tests such counts followed large changes of a gradient, but not always those of about 10%.", "Where the asymmetry is near 1, Vzz's sign and axis say little.", "The remaining notes are on the crystal's structure and ground state.", "The crystal's relaxation moved far from the starting structure."]}, "run_times": {"this_property": ["r²SCAN single point with electric field gradients (12 atoms, 189 k-points, spin-polarised): 17 s on 16 vCPUs (Intel Xeon).", "r²SCAN single point (12 atoms, 189 k-points, spin-polarised): 25 s on 16 vCPUs (Intel Xeon).", "Together these used 11 vCPU-minutes."]}}